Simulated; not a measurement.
{"formula": "SrLuCuS3", "space_group": "Cmcm", "property": "point defect", "of": {"defect": "Cu vacancy"}, "method": {"name": "r²SCAN supercell at one k-point, searched from several starting structures in PBEsol, corrected for its size, and set against HSE06's band edges", "program": "VASP 6.6.1, with our DFT code for the band edges and the permittivity, and pydefect 0.10.1 for the correction"}, "notes": ["Charges from +1 to −1 were calculated, in a supercell of 60 atoms whose images lie 10.0 Å apart. There, at one mean-value k-point, away from Γ, VASP relaxed seven defect structures with PBEsol, and then, with r²SCAN, the best at each charge that the defect held. A relaxation stops, often at its first step in the second functional, once it is predicted to gain under 4 meV more in the first or 8 meV in the second, and that gain is counted. One that runs out of steps may have up to 50 meV left. The size correction (after Kumagai and Oba) uses a static permittivity of 11.7 to 17.7 by axis.", "The remaining notes are on the crystal's structure and ground state.", "r²SCAN puts Cu's and Ag's filled d levels too high, so such a compound's gap is typically 0.6 to 1.1 eV too narrow, and can close."], "values": {"host_band_gap_eV": 2.27, "stable_charges": [0, -1], "transition_levels": [{"charges": "0/-1", "above_valence_band_eV": 0.05, "below_conduction_band_eV": 2.22, "kind": "shallow acceptor"}], "formation_energy_with_fermi_level_at_valence_band_top_eV": {"+1": 0.96, "0": 0.92, "-1": 0.97}, "formation_energy_with_fermi_level_in_mid_gap_eV": -0.16, "growth_for_these_energies": {"favours_the_defect": "most", "chemical_potentials_from_elements_at_0_K_eV": {"Cu": -0.61}, "in_equilibrium_with": ["elemental S", "solid SrS from the Materials Project", "solid SrLu₂S₄ from the Materials Project"]}, "opposite_growth": {"chemical_potentials_from_elements_at_0_K_eV": {"Cu": 0.0}, "in_equilibrium_with": ["elemental Cu"], "adds_to_formation_energy_eV": 0.61}}, "structure": {"cell": {"a": 3.889, "b": 12.977, "c": 10.01}, "sites": [["Sr", "4c", 0, 0.2518, 0.25], ["Lu", "4a", 0, 0, 0], ["Cu", "4c", 0, 0.5283, 0.25], ["S", "4c", 0, 0.9256, 0.25], ["S", "8f", 0, 0.3653, 0.5648]], "relaxed_in": "r²SCAN", "starting_structure": "a measured one from the Crystallography Open Database"}, "ground_state": {"method": "r²SCAN", "program": "our DFT code", "energy_above_hull_meV_per_atom": 0, "magnetic_order": "none"}, "notes_on_the_results": {"notes": ["Aligned by the mean electrostatic potential, HSE06's valence-band top lies 0.62 eV below r²SCAN's, and its conduction-band bottom 0.09 eV above r²SCAN's, whose gap is 1.56 eV with the supercell's settings. Unless it is said below, a deep level stays put while those edges move, so its depth changes by that edge's shift.", "The level (0/−1) is shallow: no deeper state of its hole was found by a search that began in PBEsol, and a hydrogen-like model with a calculated band mass of 0.76 free-electron masses binds it by roughly 0.05 eV. No positive state was found to be stable in the gap (though +1 misses by only 0.04 eV).", "At a charge of −1, its 4 nearest S (at first 2.31 to 2.36 Å away) move about 0.05 Å outwards.", "At a charge of +1 it or the atoms near it can rearrange, but the best such structure that was found misses being stable by 0.04 eV where it comes nearest: its 4 nearest S (at first 2.31 to 2.36 Å away) move by up to 0.2 Å outwards and 0.8 Å inwards, and two S have formed a bond of 2.13 Å.", "With the Fermi level less than 1.29 eV below the conduction-band bottom its energy is below zero, so it would form until it had pushed the Fermi level back.", "The remaining notes are on the crystal's structure and ground state.", "An estimate puts this formula's other structure higher. It rests on a stored DFT result in our DFT code's r²SCAN+rVV10, shifted by a fit to the scale of our DFT code's r²SCAN. Only the shift depends on a structure that a learned potential relaxed."], "on_the_method": {"known_error": "This sort of defect wasn't checked systematically, but donors' levels deeper than 0.1 eV were 0.4 eV from measured ones on average, and anion vacancies' 0.6 eV; formation energies were 0.5 eV off for Schottky and Frenkel pairs, nearly all in halides, and a like calculation of neutral oxygen vacancies was 0.8 eV off."}}, "run_times": {"this_property": ["Our DFT code, r²SCAN single point (12 atoms, 48 k-points): 11 s on 4 vCPUs (Intel Xeon).", "Our DFT code, HSE06 single point (12 atoms, 48 k-points): 44 s on 16 vCPUs (AMD EPYC).", "Our DFT code, r²SCAN single point with band energies (12 atoms, 96 k-points, bands at 4 k-points): 18 s on 4 vCPUs (Intel Xeon).", "Our DFT code, r²SCAN DFPT Γ-point phonons, permittivity and Born charges with their ground state (12 atoms, 81 k-points, further k-points of its own for the field's response): 51 s on 16 vCPUs (AMD EPYC).", "pydefect, finite-size charge corrections, 10 runs: 2 to 4 s each on 4 vCPUs (Intel Xeon), summing to 25 s.", "Its runs, timed or not, include those on the perfect crystal, and any on an element, but not those behind its hull of competing phases."]}}